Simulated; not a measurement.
{"material": "amorphous SiO₂/largely crystalline HfO₂ with an oxide layer of 75% La and 25% Tc", "family": "dipole layers between amorphous silica and largely crystalline hafnia", "design": {"dopant": "La", "codopant": "Tc", "share": 25}, "added_cations_1e14_per_cm2": {"La": 5.44, "Tc": 1.81}, "method": "Learned potentials made this structure. NEP89 quenched the two films, and PET-MAD relaxed them, and then, with every mass set to 25 u, melted the middle of the stack at 5000 K, held it at 3200 K for 4.5 ps, cooled it to 1400 K in 9 ps and then to 100 K, and relaxed it. r²SCAN at 500 eV (PAW, Γ point, dipole correction) then relaxed it for up to 12 steps, towards 0.12 eV/Å. Atoms tagged 0 stayed where the potentials put them, and those tagged 2 moved as one body. The undoped stacks' and crystalline oxides' values were calculated beforehand in the DFT code, with the same PAW files. A threshold shift is the vacuum step of a blank, which is the same stack with a layer of HfO₂, less this stack's. In trials with Tc alone, no chain of bonds joined the silica to the hafnia in 8 of 11 cells. The shift of such a cell is that of two separate faces with the oxide between them, and not of a bonded gate stack.", "check_against_measurements": "This method missed its check: for six elements, differences between mean shifts were 0.32 V off, where 0.25 was allowed and predicting no change gives 0.44. That supports a large change's direction, and not its size. The other quantities are unchecked. No measured shift was compared for Tc.", "limits": "There is no silicon channel, gate metal or fixed charge, and the layer was put at the interface by hand. The potentials have no explicit long-range electrostatics. PET-MAD's energies favour large dipoles more than r²SCAN's do, so it probably exaggerates differences between layers. The slab's free faces can set its gap. The melt's height is fixed by an assumed volume for each oxide, which the added thickness mostly repeats.", "note": "This is one small glass. Its step scatters from glass to glass by 0.6 to 1.2 V, depending on the layer, so only the mean of many is a prediction. A state's shares are as the DFT code divides it among the atoms, and another division would give other shares.", "zero_of_the_shifts": "The blank only adds HfO₂ to HfO₂, which should shift nothing, yet its vacuum step lies 0.26 ± 0.05 V from that of the stack with no layer, for an unknown cause. So the zero of these shifts is unsure by about that much, and those from the blank were mostly more negative than the measured ones.", "threshold_shift_of_all_cells_V": {"mean": -0.511, "standard_error": 0.071, "cells": 113, "mean_from_the_stack_with_no_layer": -0.247}, "left_out_of_the_mean_because": "the gap was under 0.2 eV", "r2SCAN": {"vacuum_step_hafnia_less_silica_eV": 0.741, "slab_gap_eV": 0.034, "highest_filled_state_shares": {"O": 0.91, "Si": 0.02, "Hf": 0.02, "Tc": 0.05, "La": 0.01}, "lowest_empty_state_shares": {"O": 0.79, "Si": 0.01, "Hf": 0.02, "Tc": 0.16, "La": 0.02}, "threshold_shift_V": -2.647, "largest_force_left_eV_per_angstrom": 0.314, "dopants": {"La": {"effective_coordination_number": 5.22, "oxygen_bond_angstrom": 2.384, "share_of_its_oxygens_on_Si": 0.36, "share_of_its_oxygens_on_Hf": 0.57}, "Tc": {"effective_coordination_number": 3.75, "oxygen_bond_angstrom": 1.763, "share_of_its_oxygens_on_Si": 0.22, "share_of_its_oxygens_on_Hf": 0.22}}, "Si_O_Si_bridges": 41, "oxygens_on_one_Si": 14, "O_O_bonds": 0}, "structure_from_the_learned_potentials": {"cell_angstrom": [10.5, 10.5, 31.0], "elements": "O O O O O Si O Si O O O O Si O Si O Si O Si O O O O Si O Si Si Si O Si O O O Si O Si Si O Si Si O O Si O O Si O Si O O O O O O O Si Si O O O O Si O O O O O O Si O O Si O Hf O O O O Hf Hf O O Hf O O Hf O O Hf O Hf O O O O O Hf O Hf O O O O O O O Hf O O O Hf Hf Hf O O Hf O Hf Hf O O O Hf Hf Hf O O O O O O Hf Hf Hf O O Hf O O O O O O Hf O Tc La O La O O O O O O O La O La O O O Tc La O O La O", "tags": "000101110101011001100000000101101110000000101101110011000101111110111101122221211211221121212222121122221221211221121212221111222112111211111212111111111111111111111111", "positions_angstrom": [[1.98, 3.914, 8.246], [7.871, 2.614, 8.364], [5.545, 5.747, 6.868], [5.431, 8.287, 10.826], [4.013, 0.08, 6.288], [3.915, 8.148, 11.365], [6.151, 5.088, 10.55], [3.768, 5.131, 12.404], [9.98, 6.447, 5.486], [9.989, 4.396, 16.976], [4.756, 4.007, 8.636], [6.888, 0.483, 12.031], [0.583, 4.335, 8.976], [7.34, 9.727, 9.769], [7.615, 5.107, 11.258], [0.914, 9.46, 9.225], [7.845, 2.907, 6.749], [7.507, 9.342, 17.296], [2.366, 10.096, 9.712], [8.814, 4.104, 6.228], [8.344, 1.584, 5.913], [6.611, 7.559, 8.545], [1.002, 4.284, 5.832], [5.262, 9.753, 6.904], [1.362, 9.98, 6.712], [8.335, 0.04, 6.436], [10.143, 5.045, 6.326], [3.021, 0.206, 12.528], [5.351, 8.254, 6.28], [0.725, 4.662, 17.941], [4.021, 2.975, 16.117], [2.798, 0.661, 8.539], [10.062, 9.286, 16.499], [8.068, 10.438, 11.057], [3.541, 9.145, 12.562], [9.176, 7.733, 6.124], [5.084, 4.227, 7.066], [10.095, 8.07, 7.421], [2.203, 3.553, 6.658], [0.196, 9.522, 7.777], [6.27, 3.27, 6.498], [4.989, 9.603, 8.491], [5.807, 1.677, 12.101], [9.394, 0.018, 7.691], [8.849, 1.216, 10.448], [5.134, 3.884, 10.19], [2.123, 1.965, 6.353], [6.389, 4.216, 13.847], [0.209, 6.484, 12.83], [6.229, 2.656, 13.316], [6.756, 10.362, 6.775], [8.835, 9.25, 5.507], [7.472, 4.964, 12.868], [8.414, 6.407, 10.826], [10.26, 2.956, 9.148], [2.582, 0.539, 6.94], [6.294, 7.138, 6.998], [3.587, 6.647, 11.83], [7.734, 7.048, 6.317], [7.67, 8.148, 19.777], [8.362, 3.774, 10.714], [7.348, 8.007, 18.145], [10.346, 3.453, 12.69], [3.836, 4.142, 11.113], [2.279, 0.419, 11.066], [10.331, 5.324, 7.929], [3.016, 8.63, 10.071], [0.8, 5.124, 10.395], [8.786, 2.616, 9.698], [4.361, 1.118, 12.479], [3.7, 4.014, 6.25], [6.082, 8.799, 9.443], [10.496, 5.0, 19.509], [1.8, 7.384, 23.986], [5.298, 0.702, 25.514], [0.05, 1.015, 23.688], [5.297, 3.509, 25.452], [5.405, 4.897, 18.104], [8.801, 2.134, 23.981], [5.264, 1.236, 20.176], [10.269, 2.427, 19.818], [1.798, 0.702, 25.509], [3.424, 3.795, 21.418], [7.033, 2.739, 19.876], [5.302, 8.762, 25.46], [5.301, 7.386, 23.99], [4.419, 0.01, 15.881], [3.908, 10.252, 19.607], [3.551, 10.05, 25.085], [0.116, 7.666, 19.93], [0.052, 10.052, 25.084], [8.727, 2.411, 21.865], [3.55, 1.016, 23.694], [8.8, 5.949, 25.511], [5.295, 5.948, 25.514], [7.054, 8.794, 23.509], [3.976, 3.537, 18.026], [0.05, 6.268, 23.692], [8.572, 1.274, 19.875], [7.125, 5.467, 19.954], [1.798, 5.948, 25.507], [3.55, 6.269, 23.691], [1.796, 3.509, 25.446], [7.049, 6.27, 23.698], [3.545, 2.509, 19.879], [3.543, 3.538, 23.496], [0.047, 4.798, 25.076], [5.192, 1.889, 18.174], [0.05, 8.789, 23.506], [3.433, 5.051, 19.689], [0.016, 3.655, 21.364], [3.546, 4.798, 25.078], [5.299, 2.134, 23.985], [5.231, 10.221, 21.749], [8.963, 10.22, 21.346], [7.051, 10.052, 25.09], [5.28, 2.429, 21.871], [1.799, 2.134, 23.978], [7.026, 9.182, 21.4], [1.803, 8.76, 25.455], [8.799, 3.51, 25.45], [0.045, 3.54, 23.493], [1.789, 6.398, 20.017], [5.165, 6.19, 19.758], [0.06, 8.99, 21.446], [8.797, 7.642, 21.9], [7.048, 3.543, 23.499], [7.05, 1.019, 23.7], [8.802, 8.761, 25.463], [8.086, 1.638, 17.755], [2.164, 0.03, 17.427], [7.048, 4.799, 25.083], [7.053, 3.953, 21.434], [3.6, 9.014, 21.276], [8.923, 4.964, 21.573], [8.805, 0.703, 25.511], [8.905, 6.478, 20.142], [1.75, 2.447, 21.875], [1.624, 6.024, 17.963], [5.757, 7.579, 18.232], [1.683, 4.958, 21.48], [3.559, 8.792, 23.504], [1.713, 10.055, 21.14], [8.801, 7.388, 23.991], [5.752, 2.446, 10.649], [0.649, 4.865, 12.379], [1.602, 1.077, 19.339], [5.201, 4.928, 21.476], [7.775, 4.322, 17.563], [1.878, 7.625, 21.871], [9.77, 0.048, 18.731], [10.465, 1.423, 16.431], [9.1, 9.405, 11.678], [1.815, 3.397, 17.911], [6.885, 0.089, 19.91], [4.965, 4.966, 13.46], [3.874, 9.078, 17.52], [8.33, 6.687, 17.97], [6.071, 1.445, 16.083], [2.042, 0.581, 13.675], [8.21, 0.456, 15.434], [5.401, 7.69, 21.551], [9.265, 0.24, 16.813], [2.334, 1.499, 15.709], [3.438, 7.62, 19.719], [2.377, 4.686, 13.122], [10.146, 7.671, 10.816], [6.817, 4.09, 15.367]]}, "structure_after_r2SCAN": {"cell_angstrom": [10.5, 10.5, 31.0], "elements": "O O O O O Si O Si O O O O Si O Si O Si O Si O O O O Si O Si Si Si O Si O O O Si O Si Si O Si Si O O Si O O Si O Si O O O O O O O Si Si O O O O Si O O O O O O Si O O Si O Hf O O O O Hf Hf O O Hf O O Hf O O Hf O Hf O O O O O Hf O Hf O O O O O O O Hf O O O Hf Hf Hf O O Hf O Hf Hf O O O Hf Hf Hf O O O O O O Hf Hf Hf O O Hf O O O O O O Hf O Tc La O La O O O O O O O La O La O O O Tc La O O La O", "tags": "000101110101011001100000000101101110000000101101110011000101111110111101122221211211221121212222121122221221211221121212221111222112111211111212111111111111111111111111", "positions_angstrom": [[1.98, 3.914, 8.246], [7.871, 2.614, 8.364], [5.545, 5.747, 6.868], [5.416, 8.201, 10.816], [4.013, 0.08, 6.288], [3.923, 8.346, 11.411], [6.252, 5.322, 10.299], [3.635, 5.423, 12.366], [9.98, 6.447, 5.486], [9.85, 6.066, 16.678], [4.756, 4.007, 8.636], [6.591, 0.707, 12.081], [0.583, 4.335, 8.976], [7.23, 9.828, 9.88], [7.669, 5.395, 11.083], [0.914, 9.46, 9.225], [7.845, 2.907, 6.749], [7.427, 10.82, 16.884], [2.312, 10.18, 9.742], [8.814, 4.104, 6.228], [8.344, 1.584, 5.913], [6.611, 7.559, 8.545], [1.002, 4.284, 5.832], [5.262, 9.753, 6.904], [1.362, 9.98, 6.712], [8.335, 0.04, 6.436], [10.143, 5.045, 6.326], [2.962, 0.433, 12.542], [5.351, 8.254, 6.28], [0.62, 6.377, 17.589], [3.837, 4.088, 15.958], [2.798, 0.661, 8.539], [10.136, 10.816, 16.19], [7.82, 10.656, 11.17], [3.77, 9.5, 12.511], [9.176, 7.733, 6.124], [5.084, 4.227, 7.066], [10.095, 8.07, 7.421], [2.203, 3.553, 6.658], [0.196, 9.522, 7.777], [6.27, 3.27, 6.498], [4.989, 9.603, 8.491], [5.639, 2.006, 12.202], [9.394, 0.018, 7.691], [8.626, 1.429, 10.576], [5.145, 4.162, 10.169], [2.123, 1.965, 6.353], [6.328, 4.638, 13.718], [-0.087, 6.187, 12.816], [6.088, 3.018, 13.389], [6.756, 10.362, 6.775], [8.835, 9.25, 5.507], [7.424, 5.229, 12.67], [8.459, 6.736, 10.734], [10.26, 2.956, 9.148], [2.582, 0.539, 6.94], [6.294, 7.138, 6.998], [3.312, 6.972, 11.999], [7.734, 7.048, 6.317], [7.538, 9.731, 19.377], [8.518, 4.08, 10.602], [7.172, 9.52, 17.771], [10.629, 3.13, 12.674], [3.832, 4.596, 10.991], [2.148, 0.516, 11.086], [10.331, 5.324, 7.929], [3.036, 8.781, 10.117], [0.871, 5.07, 10.401], [8.758, 2.754, 9.709], [4.103, 1.606, 12.468], [3.7, 4.014, 6.25], [6.072, 8.794, 9.456], [10.453, 6.627, 19.174], [1.678, 8.961, 23.611], [5.176, 2.278, 25.139], [-0.072, 2.591, 23.312], [5.174, 5.085, 25.077], [5.224, 6.506, 17.677], [8.679, 3.71, 23.606], [5.116, 2.737, 19.852], [10.182, 4.015, 19.437], [1.676, 2.278, 25.134], [3.306, 5.347, 21.058], [7.032, 4.338, 19.477], [5.179, 10.338, 25.085], [5.179, 8.962, 23.615], [4.296, 1.086, 15.647], [3.781, 11.818, 19.238], [3.429, 11.626, 24.71], [-0.017, 9.233, 19.582], [-0.071, 11.628, 24.708], [8.61, 3.987, 21.472], [3.427, 2.592, 23.319], [8.678, 7.525, 25.136], [5.173, 7.524, 25.138], [6.932, 10.37, 23.134], [3.841, 5.11, 17.684], [-0.073, 7.844, 23.316], [8.525, 2.814, 19.579], [6.976, 7.031, 19.594], [1.676, 7.524, 25.132], [3.427, 7.845, 23.316], [1.674, 5.085, 25.071], [6.927, 7.846, 23.323], [3.481, 4.077, 19.456], [3.421, 5.114, 23.121], [-0.075, 6.374, 24.701], [5.349, 3.652, 17.863], [-0.073, 10.365, 23.13], [3.3, 6.639, 19.359], [-0.082, 5.233, 21.004], [3.424, 6.375, 24.702], [5.176, 3.71, 23.61], [5.115, 11.79, 21.402], [8.83, 11.792, 21.014], [6.929, 11.628, 24.714], [5.168, 3.999, 21.472], [1.676, 3.71, 23.603], [6.918, 10.741, 21.035], [1.681, 10.336, 25.08], [8.676, 5.086, 25.075], [-0.078, 5.116, 23.118], [1.651, 7.973, 19.762], [5.033, 7.773, 19.455], [-0.06, 10.57, 21.079], [8.651, 9.224, 21.503], [6.926, 5.119, 23.124], [6.928, 2.595, 23.325], [8.679, 10.337, 25.088], [8.156, 3.085, 17.462], [2.051, 1.349, 17.094], [6.926, 6.375, 24.707], [6.95, 5.539, 21.077], [3.457, 10.617, 20.92], [8.808, 6.539, 21.174], [8.682, 2.279, 25.136], [8.773, 8.06, 19.759], [1.659, 4.015, 21.456], [1.506, 7.775, 17.589], [5.566, 9.174, 17.879], [1.575, 6.531, 21.194], [3.436, 10.368, 23.129], [1.584, 11.645, 20.751], [8.679, 8.964, 23.616], [5.733, 2.776, 10.766], [0.584, 4.679, 12.278], [1.534, 2.661, 18.924], [5.085, 6.496, 21.129], [7.588, 5.693, 17.288], [1.744, 9.216, 21.49], [9.793, 1.555, 18.446], [10.689, 2.981, 16.204], [8.847, 9.692, 11.912], [1.737, 5.164, 17.578], [6.781, 1.685, 19.537], [4.91, 5.366, 13.32], [3.372, 10.122, 17.138], [8.128, 8.194, 17.601], [6.183, 2.299, 16.125], [1.969, 0.6, 13.728], [8.403, 2.038, 15.14], [5.29, 9.263, 21.136], [9.445, 1.815, 16.524], [2.41, 2.43, 15.166], [3.303, 9.181, 19.406], [2.316, 4.761, 13.073], [10.062, 8.029, 11.326], [6.74, 4.77, 15.228]]}, "run_times": ["melt and quench of 2 cells with the learned potential PET-MAD, 64 runs (168 atoms): 2,134 to 11,784 s each on 4 vCPUs (AMD EPYC, Intel Xeon).", "r²SCAN relaxation, 128 runs (168 atoms): 155 to 1,141 s each on 16 vCPUs (AMD EPYC, Intel Xeon).", "HSE06 single point, 4 runs (168 atoms): 984 to 2,833 s each on 16 vCPUs (AMD EPYC, Intel Xeon)."]}